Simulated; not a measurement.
{"formula": "Sc6RuGe2", "space_group": "P-62m", "property": "electric field gradients and quadrupole couplings", "method": {"name": "r²SCAN", "program": "dft", "known_error": "In our tests on 74 crystals, none a known magnet or with a U, 83 quadrupole couplings lay typically 10% from the measured ones, but small ones can be far off, and in four salts with nearly degenerate d orbitals Fe's Mössbauer splittings were mostly 1.6 to 3 times too large."}, "notes": ["The gradients are for atoms at rest. Vzz is the tensor's principal value of largest size. A coupling is the size of eQVzz/h, for the isotope's tabulated quadrupole moment Q (Stone, IAEA, INDC(NDS)-0833, 2021). A site's number counts its element's sites in the structure's order.", "The gradients are those of the magnetic state, whose order, uneven filling of the orbitals or slight distortion can give a site a gradient or an asymmetry that the structure's symmetry forbids. Where it makes a site's atoms differ, the largest is given. An NQR line leaves out the hyperfine field of that order, which would split it."], "caution": "Some of these results are doubtful; see the notes after them.", "values": {"sites": {"Sc1": {"Vzz_1e21_V_per_m2": -1.17, "asymmetry": 0.27, "Vzz_axis": "at right angles to c (towards a neighbouring Ru)", "isotope": "45Sc", "quadrupole_coupling_size_MHz": 6.21, "highest_NQR_line_MHz": 1.32}, "Sc2": {"Vzz_1e21_V_per_m2": 1.94, "asymmetry": 0.05, "Vzz_axis": "at right angles to c", "isotope": "45Sc", "quadrupole_coupling_size_MHz": 10.3, "highest_NQR_line_MHz": 2.22}, "Ru": {"Vzz_1e21_V_per_m2": 6.73, "asymmetry": 0.0, "isotope": "101Ru", "quadrupole_coupling_size_MHz": 74.9, "highest_NQR_line_MHz": 22.5}, "Ge": {"Vzz_1e21_V_per_m2": 1.97, "asymmetry": 0.0, "isotope": "73Ge", "quadrupole_coupling_size_MHz": 9.32, "highest_NQR_line_MHz": 1.55}}}, "structure": {"cell": {"a": 7.274, "c": 4.014}, "sites": [["Sc", "3f", 0.4108, 0, 0], ["Sc", "3g", 0.753, 0, 0.5], ["Ru", "1a", 0, 0, 0], ["Ge", "2d", "1/3", "2/3", 0.5]], "relaxed_in": "r²SCAN", "starting_structure": "a calculated one from the Alexandria database"}, "ground_state": {"method": "r²SCAN", "program": "dft", "energy_above_hull_meV_per_atom": 38, "magnetic_order": "ferromagnetic", "kind_of_order_is_decided_in_this_method": false}, "notes_on_the_results": {"notes": ["At Ru and Ge, a coarser mesh of k-points may change the gradient by up to a quarter, or by 0.04 × 10²¹ V/m² where it is small.", "The remaining notes are on the crystal's structure and ground state.", "The magnetic order is undecided, since the lowest states are too close to rank with confidence. DFT often gives a metal weak moments that the real one lacks, so this one's may not be real."]}, "run_times": {"this_property": ["r²SCAN single point with electric field gradients, 2 runs (9 atoms, spin-polarised): 47 s (1,296 k-points) and 55 s (2,420 k-points) on 16 vCPUs (AMD EPYC)."]}}